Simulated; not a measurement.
{"formula": "Ca3Al2O6", "space_group": "I4/mmm", "property": "point defect", "of": {"defect": "Li on Ca's site", "site": ["Ca", "4e", 0, 0, 0.1829]}, "method": {"name": "r²SCAN supercell at one k-point, searched from several starting structures in PBEsol, corrected for its size, and set against HSE06's band edges", "program": "VASP 6.6.1, with our DFT code for the band edges and the permittivity, and pydefect 0.10.1 for the correction", "known_error": "Twenty-four acceptors' levels were 0.26 eV from measured ones on average, and mostly too deep, and localised holes were up to 0.8 eV too deep; formation energies were 0.5 eV off for Schottky and Frenkel pairs, nearly all in halides, and a like calculation of neutral oxygen vacancies was 0.8 eV off."}, "notes": ["Charges from +1 to −1 were calculated, in a supercell of 99 atoms whose images lie 11.0 Å apart. There, at one mean-value k-point, away from Γ, VASP relaxed eleven defect structures with PBEsol, and then, with r²SCAN, the best at each charge that the defect held. A relaxation stops, often at its first step in the second functional, once it is predicted to gain under 4 meV more in the first or 8 meV in the second, and that gain is counted. One that runs out of steps may have up to 50 meV left. The size correction (after Kumagai and Oba) uses a static permittivity of 12.1 to 17.3 by axis. Of two sites it is on the one that is lowest at a charge of −1, by 0.26 eV in PBEsol. Its other charges were started only there, and on another site its levels may differ.", "The remaining notes are on the crystal's structure and ground state.", "The gap in r²SCAN is typically 20 to 30% too narrow, by our tests."], "caution": "Some of these results are doubtful; see the notes after them.", "structure": {"cell": {"a": 3.655, "c": 18.892}, "sites": [["Ca", "2a", 0, 0, 0], ["Ca", "4e", 0, 0, 0.1829], ["Al", "4e", 0, 0, 0.3975], ["O", "4e", 0, 0, 0.3031], ["O", "8g", 0, 0.5, 0.0832]], "relaxed_in": "r²SCAN", "starting_structure": "a calculated one from the Open Quantum Materials Database"}, "values": {"host_band_gap_eV": 4.21, "stable_charges": [0, -1], "further_charges_may_be_stable": true, "transition_levels": [{"charges": "0/-1", "above_valence_band_eV": 0.6, "below_conduction_band_eV": 3.61, "kind": "hole localised at the defect"}], "formation_energy_with_fermi_level_at_valence_band_top_eV": {"0": 1.74, "-1": 2.34}, "formation_energy_with_fermi_level_in_mid_gap_eV": 0.23, "growth_for_these_energies": {"favours_the_defect": "most", "chemical_potentials_from_elements_at_0_K_eV": {"Li": -2.87, "Ca": -5.34}, "in_equilibrium_with": ["the phases into which the crystal would decompose, in its place", "O₂ gas at 1000 K and 1 bar", "solid Ca₂Al₂O₅ from the Materials Project", "solid LiAlO₂ from the Materials Project"]}, "unpaired_electrons": {"0": 1, "-1": 0}}, "ground_state": {"method": "r²SCAN", "program": "our DFT code", "energy_above_hull_meV_per_atom": 42, "magnetic_order": "none"}, "notes_on_the_results": {"notes": ["Aligned by the mean electrostatic potential, HSE06's valence-band top lies 0.82 eV below r²SCAN's, and its conduction-band bottom 0.18 eV above r²SCAN's, whose gap is 3.21 eV with the supercell's settings. Unless it is said below, a deep level stays put while those edges move, so its depth changes by that edge's shift.", "At the level (0/−1) the hole is localised on a single O (one with 2 Al and 3 Ca neighbours). Its energy is taken from the orbital that it empties, in the distorted cell with that orbital filled, since r²SCAN would spread it out, and moves with the valence-band top from r²SCAN to HSE06. In our tests holes that spread this far over their neighbours came out 0.2 to 0.3 eV too deep in a cell of the usual size. It isn't known whether the defect can turn positive, since no starting structure put a second hole into the first one's distortion.", "At a charge of −1, it has 4 O at 1.91 to 2.70 Å, where Ca had 9 O at 2.27 to 2.62 Å (of which 5 O are now 3.03 to 3.31 Å away), and lies 0.6 Å off the site. At a charge of 0 the defect has the localised hole. 44% of its orbital is on one O, with 38% in all on four more O nearby. The first O's 2 bonds to Al, of 1.85 Å, lengthen by 0.04 Å, and its 3 bonds to Ca, of 2.35 to 2.61 Å, lengthen by between 0.02 and 0.12 Å. Farther out, one Li at 3.03 Å moves most, by 0.34 Å.", "These energies put the crystal 42 meV per atom above its competing phases of other formulas, so it is taken as level with them, which narrows the chemical potentials' range or fixes them.", "The following capture's numbers are only for information, and aren't settled, since the carrier is loosely trapped, and in GaN such a one's emission came out 0.8 eV too low. At a charge of 0 the defect can capture an electron from the conduction-band bottom, which frees 3.61 eV. The atoms then move, by 1.8 amu^½ Å in mass-weighted distance, and give 0.89 eV to phonons, so the emission peaks at 2.72 eV. Of that relaxation, 0.40 eV is the correction for the cell's size, mostly for the ions' polarisation beyond it. The motion and its forces are only those within the cell. By the forces that set off that motion, the phonons' mean energy is 68 meV, and so the Huang–Rhys factor is 13. That makes the band 0.58 eV wide at half its height in the cold, and 0.62 eV at 300 K. The two states' parabolas cross 2.1 eV up, which is the classical barrier to capture without light. Any error in HSE06's gap passes into these energies.", "Whether the perfect crystal traps a hole as deeply isn't known.", "With the Fermi level at the valence-band top, the formation energy is 3.60 eV at a charge of +1. By these runs that charge is never stable, and in a larger cell the defect may not keep it.", "O₂ is taken as no richer than at 1000 K and 1 bar, and all else is at 0 K. With the Fermi level less than 1.87 eV below the conduction-band bottom its energy is below zero, so it would form until it had pushed the Fermi level back.", "Only the nearest neighbours are listed, so longer bonds may be left out. HSE06 often makes so wide a gap too narrow, by a few tenths of an eV or, in the widest, by over 2 eV, so levels may lie further from one edge or both than is given, and one just inside the true gap may be missed. The edges' error also passes into the formation energies of charged states, and of those with a shallow or localised carrier."]}, "run_times": {"this_property": ["Our DFT code, r²SCAN single point (11 atoms, 100 k-points): 6 s on 4 vCPUs (Intel Xeon Platinum 8488C).", "Our DFT code, HSE06 single point with band energies (11 atoms, 49 k-points, bands at 1 k-point): 10 s on 16 vCPUs (AMD EPYC).", "Our DFT code, r²SCAN single point with band energies (11 atoms, 144 k-points, bands at 4 k-points): 5 s on 4 vCPUs (Intel Xeon 6975P-C).", "Our DFT code, r²SCAN DFPT Γ-point phonons, permittivity and Born charges with their ground state (11 atoms, 100 k-points, further k-points of its own for the field's response): 15 s on 16 vCPUs (AMD EPYC).", "pydefect, finite-size charge corrections, 22 runs: 2 to 6 s each on 4 vCPUs (AMD EPYC), summing to 66 s.", "Its runs, timed or not, include those on the perfect crystal, and any on an element, but not those behind its hull of competing phases."]}}